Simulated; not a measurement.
{"formula": "K3NaCr2Cl9", "space_group": "P-3m1", "property": "magnetic ordering temperature, exchange couplings and magnons", "method": {"name": "r²SCAN+U+rVV10 (U = 1 eV on Cr) fit to collinear orders' energies, with a classical Monte Carlo", "program": "The DFT code and UppASD 6.0.2", "known_error": "On oxides and fluorides with a U it was mostly too low, and came within a quarter of the measured ordering temperature for 7 of 9 in our first test but only 1 of 11 in a second, where it gave 0.1 to 2 times the measured one, and it was far too high for a ferromagnetic iodide."}, "notes": ["These values belong to the calculated collinear order, which may well not be the real one, and another order would have others.", "The couplings are from the energies of collinear orders, with the relaxed crystal held. 12 runs were made, in cells of up to 30 atoms. The k-meshes have 32 to 72 points. The order's distortion, which is averaged out of the structure, is left out of these runs too. It lowers the calculated order, so the model can understate that order's stability and its ordering temperature.", "The model leaves out anisotropy, which can hold a collinear order against a small gain.", "The Curie–Weiss temperature is much rougher than an ordering temperature, and can have the wrong sign where couplings compete.", "A coupling's neighbours are the number of such pairs that an atom of its first site has, on average.", "With the same couplings, quantum spins S would have mean-field and Curie–Weiss temperatures (S + 1)/S times as large as these classical ones.", "With a U the couplings and magnons may still be too strong. Classical spins order too low, which can hide that in the temperature.", "The remaining notes are on the crystal's structure and ground state.", "In our tests on five chlorides and bromides, the gap in r²SCAN with a U was up to 1.5 eV too narrow.", "r²SCAN+U+rVV10 can choose the wrong magnetic order, or give one to a crystal that really has none."], "caution": "Some of these results are doubtful; see the notes after them.", "values": {"curie_temperature_K": null, "mean_field_temperature_K": null, "curie_weiss_temperature_K": 217, "model_keeps_the_order": false, "magnon_bandwidth_meV": null, "mean_spins_with_what_they_induce_μB": {"Cr": 3.5}, "chief_couplings": [{"pair": "Cr–Cr", "distance_Å": 4.93, "neighbours": 3, "J_meV": 47.3}, {"pair": "Cr–Cr", "distance_Å": 7.0, "neighbours": 6, "J_meV": -20.0}, {"pair": "Cr–Cr", "distance_Å": 8.56, "neighbours": 3, "J_meV": 11.5}]}, "structure": {"cell": {"a": 6.996, "c": 8.653}, "sites": [["K", "1a", 0, 0, 0], ["K", "2d", "1/3", "2/3", 0.3456], ["Na", "1b", 0, 0, 0.5], ["Cr", "2d", "1/3", "2/3", 0.8368], ["Cl", "3e", 0.5, 0, 0], ["Cl", "6i", 0.173, 0.827, 0.6823]], "relaxed_in": "r²SCAN+U+rVV10 (U = 1 eV on Cr)", "starting_structure": "a calculated one from the Alexandria database"}, "ground_state": {"method": "r²SCAN+U+rVV10", "program": "dft", "energy_above_hull_meV_per_atom": 39, "magnetic_order": "ferromagnetic", "kind_of_order_is_decided_in_this_method": false}, "notes_on_the_results": {"notes": ["They are fitted to E = −Σ J e·e over pairs of unit vectors, so a positive J favours parallel spins. There are 5 couplings, out to 8.7 Å, which take in those of longer bonds. Of the couplings, 2 are too small to tell from none, and taken as none. The fit misses the energies by 4.2 meV per spin, where those energies span 180 meV per spin. So large a misfit could hide weak couplings that matter, so the results are rough.", "All of one atom's couplings add up to: Cr +56.0 meV.", "Cooled in UppASD, the model ends in a spiral or canted state, 11 meV per spin below this order. That gain is 27.6% of the cooled state's energy. In that state the Cr–Cr pairs at 4.93 Å that are parallel in this order have a mean cosine of +0.46, and the Cr–Cr pairs at 7.00 Å that are parallel in this order have a mean cosine of −0.18.", "In a classical Monte Carlo (UppASD) the cooled state orders at 32 K, against 297 K in mean field. Since that state isn't the collinear order that was calculated, neither of its temperatures is given as a value. In one direction its order has next to no stiffness, since its layers or chains are hardly coupled or since couplings cancel, and a lone layer or chain of such spins never quite orders. So the Monte Carlo's figure is only an estimate: the temperature at which the order spreads across the finite sample that was simulated, or across one of its layers. Whether and where the real crystal orders would depend on its anisotropy and on quantum fluctuations, which are left out.", "The remaining notes are on the crystal's structure and ground state.", "The magnetic order is undecided, since the lowest states are too close to rank with confidence.", "In its magnetic order, a distortion strains the crystal by up to 1.1% and shifts atoms by up to 0.04 Å, which is averaged out in the structure that is given."]}, "run_times": {"this_property": ["r²SCAN+U+rVV10 single point, 12 runs (spin-polarised): from 9 s (15 atoms, 72 k-points) to 93 s (30 atoms, 32 k-points) on 16 vCPUs (Intel Xeon), summing to 8.4 min.", "UppASD, classical Heisenberg Monte Carlo temperature scan with the model's ground state (2 spins and 12 couplings per cell, supercells of some thousands of spins): 2.2 min on 16 vCPUs (AMD EPYC).", "Together these used 2.8 vCPU-hours."]}}